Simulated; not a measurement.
{"film": "amorphous Y₂Si₂O₇", "guest": "Ta", "method": "Plane-wave PAW DFT in our DFT code, at Γ, in fixed periodic cells with one added atom of the guest. Many starts were proposed by a learned potential, and r²SCAN found every structure here, with a cutoff of 330 eV, coarse grids and a held total spin. Energies are single points at those structures, with a free spin and the program's search for lower electronic states, in r²SCAN, r²SCAN+rVV10 and PBEsol at 570 eV, and in HSE06 and DD-PBE0 at 510 eV. (The cutoffs are smooth, and the program's warnings quote their upper ends, 10% higher.) Another method may prefer another site, spin or path than r²SCAN's. DD-PBE0 is PBE0 with 1/ε∞ of exact exchange, here 0.32. A full shell with a wide gap was tested for a magnetic state only in r²SCAN. There is no spin–orbit coupling, and no thermal or zero-point term. A cell's highest filled and lowest empty Kohn–Sham levels are given where they lie at the guest, shifted for its images, which can put them outside the gap.", "cells": "The film is modelled by 5 periodic cells, with no surface, which were chosen from 8 for a low energy and a wide gap. They were quenched from the melt, with springs to keep hot anions from pairing: 5 by the learned potential NEP89, under 1 GPa, at a median of about 9 K/ps. The learned potential PET-MAD-S 1.6 then annealed each briefly and kept whichever of 210 or more local disturbances lowered it, and r²SCAN+rVV10 relaxed it to zero stress. This record uses 2 of them.", "check_against_measurements": "We found no measured energy of solution or charge level to check these against. Ten ions' bonds in silica, two silicate glasses and As₂Se₃ were a mean of 3.7% from those in X-ray absorption, and mostly too long, which missed our mark of 3%. The measured ions have compensating charges nearby, which these lack, and six are in a glass of another composition.", "known_errors": "Cells scatter by a median 0.14 eV, and in 10 trials another seed's first search moved the stablest energy by a mean of 0.15 eV (each about 6% of a typical one), and at worst by 0.65 eV. In cells four times as large, 9 energies at charge +1 moved by a mean of 0.02 eV (about 1%), 16 at +2 by 0.10 eV (2%), and 10 at higher charges by 0.25 eV (5%), and at worst by 0.53 eV. About a tenth of charged sites have a potential that is centred away from the guest, and can be further off. VASP's r²SCAN, at the same structures, differed from 21 energies of solution by a mean of 0.04 eV (1.5%). A search twice as hard found a site over 0.1 eV lower for 16 of 81 charges, and ended that much higher for 3. Real films have rarer and deeper sites, and other defects, than a few small cells do, and their density may differ.", "film_alone": {"atoms_in_a_cell": {"O": 70, "Si": 20, "Y": 20}, "density_g_per_cm3": 4.04, "r²SCAN_permittivity_at_Γ_as_a_median_of_three_cells": {"static": 10.99, "optical": 3.09}, "gap_at_Γ_eV": {"r²SCAN": 4.9, "r²SCAN+rVV10": 4.79, "PBEsol": 4.26, "HSE06": 6.02, "DD-PBE0": 7.46}}, "definitions": "An energy of solution is that of moving one atom from its own crystal (bcc Ta, relaxed in each semilocal method on a dense mesh), or from the vacuum, to the lowest site found in a cell. Any electrons go to or from the middle of that method's gap. A real contact sets another Fermi level, and each eV higher adds the charge × 1 eV, so a negative energy needn't mean that the metal dissolves. A charge is the whole cell's, and needn't be the guest's oxidation state. Its images are corrected by Kumagai and Oba's scheme. Charges from 0 to +5 were tried. A learned potential relaxed over 100 starts in a cell, in its voids and its bonds, and at each charge r²SCAN relaxed the lowest few and some others. In cell 1 r²SCAN also started from low sites found there for Ru, Ir and W. In cell 2 r²SCAN also started from low sites found there for Al, Ti and Ni. The guest replaces no atom, so a slow reaction with the film could end lower. A charge has values only if r²SCAN leaves no loose electron, hole or spin in the film in at least half of the cells, though the film's own bonds may take up or give a pair of electrons. A level under 0 or over the gap lies in a band. Two of the film's atoms count as bonded up to 0.33 Å over their covalent radii's sum, unless both are Si, Ge, B or P and they share two or more N, O or C neighbours. A bond is listed as broken or made only if their distance also changes by over 0.5 Å, and a metal's contacts with metals, Si or Ge aren't listed.", "stablest_charge_at_mid-gap": {"r²SCAN": "+4", "r²SCAN+rVV10": "+4", "PBEsol": "+4", "HSE06": "+4", "DD-PBE0": "+4"}, "its_mean_energy_of_solution_eV": {"from_its_crystal": {"r²SCAN": -1.37, "r²SCAN+rVV10": -1.68, "PBEsol": -1.02}, "from_the_free_atom": {"r²SCAN": -9.29, "r²SCAN+rVV10": -9.99, "PBEsol": -9.95, "HSE06": -9.89, "DD-PBE0": -10.39}}, "references'_moments_μB": {"the_free_atom": 3.0}, "mean_charge_levels_over_the_valence_edge_eV": {"r²SCAN": {"+5/+4": 1.96, "+4/+3": 2.97, "+3/+2": 3.5, "+2/0": 3.67}, "r²SCAN+rVV10": {"+5/+4": 1.94, "+4/+3": 2.95, "+3/+2": 3.47, "+2/0": 3.66}, "PBEsol": {"+5/+4": 1.87, "+4/+3": 2.73, "+3/+1": 3.12, "+1/0": 3.12}, "HSE06": {"+5/+4": 2.72, "+4/+3": 3.84, "+3/+2": 4.38, "+2/0": 4.47}, "DD-PBE0": {"+5/+4": 3.49, "+4/+3": 4.69, "+3/+2": 5.25, "+2/0": 5.33}}, "methods_agree_on": {"the_stablest_charge": true, "the_sign_from_its_crystal": true, "the_sign_from_the_free_atom": true}, "by_charge": {"0": {"mean_from_its_crystal_eV": {"r²SCAN": 2.64, "r²SCAN+rVV10": 2.48, "PBEsol": 2.54}, "mean_from_the_free_atom_eV": {"r²SCAN": -5.28, "r²SCAN+rVV10": -5.82, "PBEsol": -6.4, "HSE06": -4.77, "DD-PBE0": -4.7}, "r²SCAN_lowest_sites": {"cell 1": {"from_its_crystal_eV": 2.39, "film's_bonds_changed": {"broken": {"Y–O": 13, "Si–O": 2}, "made": {"Y–O": 12}}, "neighbours_Å": "O 1.85, O 2.09, O 2.11, Si 2.59, Si 2.62", "guest's_Bader_charge_e": 1.81, "cell's_moment_μB": 1.0, "guest's_Hirshfeld_moment_μB": 0.56, "highest_filled_level": {"over_the_film's_valence_edge_eV": 2.71, "share_on_the_guest": 0.48}, "lowest_empty_level": {"over_the_film's_valence_edge_eV": 4.19, "share_on_the_guest": 0.43}, "atoms_within_3.6_Å_of_the_guest_xyz": "O 1.77 -0.54 0.02; O 0.00 0.57 -2.01; O -2.00 0.65 -0.17; Si 0.82 2.04 1.38; Si -0.55 -2.10 1.48; O 0.05 -1.47 2.90; Si 0.95 1.79 -2.59; Si -3.04 0.73 1.09; O 0.74 -2.28 -2.31; Y 2.40 -0.92 -2.19; O -2.73 -0.45 2.10; O -0.32 3.21 1.36; O 0.55 -3.32 0.97; O 2.23 2.65 0.82; O 0.69 3.07 -1.69"}, "cell 2": {"from_its_crystal_eV": 2.89, "film's_bonds_changed": {"broken": {"Y–O": 9, "Si–O": 3}, "made": {"Y–O": 9, "Si–O": 1}}, "neighbours_Å": "O 1.99, O 2.00, O 2.13, O 2.16, O 2.25, O 2.35, Si 2.56", "guest's_Bader_charge_e": 2.25, "cell's_moment_μB": 1.0, "guest's_Hirshfeld_moment_μB": 0.56, "highest_filled_level": {"over_the_film's_valence_edge_eV": 2.92, "share_on_the_guest": 0.47}, "lowest_empty_level": {"over_the_film's_valence_edge_eV": 4.37, "share_on_the_guest": 0.41}, "atoms_within_3.6_Å_of_the_guest_xyz": "O -0.88 -0.85 1.56; O -0.18 -0.09 -1.99; O 1.78 0.89 -0.75; O -2.03 0.73 -0.17; O 1.15 0.55 1.86; O -0.12 2.34 0.03; Si 0.72 -2.25 -0.97; Si 1.48 2.44 -0.44; Si -1.72 2.31 -0.35; Y -2.80 -1.43 0.37; O 2.21 -1.86 1.49; O 2.15 -1.84 -1.70; Si 2.26 -0.57 2.50; Y 1.89 0.25 -2.90; Y 0.15 -2.79 2.14"}}}, "+1": {"mean_from_its_crystal_eV": {"r²SCAN": 1.42, "r²SCAN+rVV10": 1.22, "PBEsol": 1.55}, "mean_from_the_free_atom_eV": {"r²SCAN": -6.5, "r²SCAN+rVV10": -7.08, "PBEsol": -7.39, "HSE06": -6.17, "DD-PBE0": -6.22}, "r²SCAN_lowest_sites": {"cell 1": {"from_its_crystal_eV": 1.15, "charge_correction_in_that_eV": 0.17, "film's_bonds_changed": {"broken": {"Y–O": 9, "Si–O": 1}, "made": {"Y–O": 9}}, "neighbours_Å": "O 1.87, O 2.09, O 2.14, O 2.29, Si 2.46", "guest's_Bader_charge_e": 1.74, "cell's_moment_μB": 0.0, "guest's_Hirshfeld_moment_μB": 0.03, "highest_filled_level": {"over_the_film's_valence_edge_eV": 2.93, "share_on_the_guest": 0.5}, "lowest_empty_level": {"over_the_film's_valence_edge_eV": 4.3, "share_on_the_guest": 0.47}, "atoms_within_3.6_Å_of_the_guest_xyz": "O 1.77 -0.57 -0.13; O -2.01 0.54 -0.23; O -0.20 -1.15 1.80; O -0.01 0.44 -2.24; Si 0.89 2.02 1.10; Si -3.08 0.75 1.01; Si -0.58 -2.72 1.82; O -0.24 3.21 1.10; Y -1.12 0.39 3.19; Y 2.30 -1.00 -2.31; Si 0.90 1.66 -2.86; O -2.90 -0.44 2.02; O 2.32 2.65 0.59; O 0.38 -3.48 0.73; O 0.68 -2.41 -2.57"}, "cell 2": {"from_its_crystal_eV": 1.69, "charge_correction_in_that_eV": -0.01, "film's_bonds_changed": {"broken": {"Y–O": 25, "Si–O": 1}, "made": {"Y–O": 23, "Si–O": 1}}, "neighbours_Å": "O 1.96, O 1.99, O 2.07, O 2.24, O 2.32, Y 3.09", "guest's_Bader_charge_e": 1.48, "cell's_moment_μB": 0.0, "guest's_Hirshfeld_moment_μB": 0.25, "highest_filled_level": {"over_the_film's_valence_edge_eV": 3.55, "share_on_the_guest": 0.31}, "atoms_within_3.6_Å_of_the_guest_xyz": "O 0.20 1.94 0.14; O -0.82 -1.81 -0.06; O 1.93 0.07 -0.72; O -1.55 0.58 1.52; O 1.03 -0.79 1.92; Y -0.88 0.14 -2.96; Y -2.88 1.28 -0.27; Si -2.33 -2.29 -0.29; Si 0.66 3.10 1.17; O -1.73 2.28 -1.97; Si 3.43 0.60 -0.28; Si -1.38 1.08 3.03; Y 2.32 -1.41 -2.36"}}}, "+2": {"mean_from_its_crystal_eV": {"r²SCAN": 0.2, "r²SCAN+rVV10": -0.05, "PBEsol": 0.56}, "mean_from_the_free_atom_eV": {"r²SCAN": -7.72, "r²SCAN+rVV10": -8.35, "PBEsol": -8.37, "HSE06": -7.68, "DD-PBE0": -7.91}, "r²SCAN_lowest_sites": {"cell 1": {"from_its_crystal_eV": 0.29, "charge_correction_in_that_eV": 0.62, "film's_bonds_changed": {"broken": {"Y–O": 10, "Si–O": 1}, "made": {"Y–O": 5, "Si–O": 1}}, "neighbours_Å": "O 1.91, O 2.00, O 2.11, O 2.13, O 2.25", "guest's_Bader_charge_e": 2.05, "cell's_moment_μB": 1.0, "guest's_Hirshfeld_moment_μB": 1.32, "atoms_within_3.6_Å_of_the_guest_xyz": "O -0.70 -0.71 1.63; O 1.86 0.48 -0.55; O 0.87 -1.86 -0.48; O -0.20 2.11 0.16; O -0.19 0.60 -2.16; Si -1.70 2.71 -0.13; Y 2.97 -1.26 0.55; O 2.49 0.34 2.13; O -2.84 1.71 0.41; Si 0.49 -2.93 -1.66; Y 2.01 2.67 -0.76; Y -1.63 -2.94 0.75; Y 2.25 -0.40 -2.61; Si -0.98 1.85 -2.83; Y -2.69 0.53 2.27; Y 0.78 -0.11 3.49"}, "cell 2": {"from_its_crystal_eV": 0.11, "charge_correction_in_that_eV": 0.23, "film's_bonds_changed": {"broken": {"Y–O": 29, "Si–O": 1}, "made": {"Y–O": 23, "Si–O": 2}}, "neighbours_Å": "O 1.92, O 2.09, O 2.11, O 2.17, O 2.25", "guest's_Bader_charge_e": 1.82, "cell's_moment_μB": 1.0, "guest's_Hirshfeld_moment_μB": 0.67, "highest_filled_level": {"over_the_film's_valence_edge_eV": 3.11, "share_on_the_guest": 0.39}, "atoms_within_3.6_Å_of_the_guest_xyz": "O 0.20 1.90 -0.21; O -1.47 0.48 1.40; O 1.82 -0.23 -1.04; O -0.70 -1.90 -0.77; O 0.89 -1.14 1.73; Y -1.05 -0.46 -2.82; Si 0.56 2.87 1.05; O 0.53 1.92 2.42; Y -2.97 0.99 -0.32; Si -1.13 1.00 2.91; O -1.89 1.64 -2.14; Si 3.30 0.32 -0.52; Si -2.20 -2.47 -0.57; O 3.23 0.42 1.08; O -3.30 -1.41 0.10"}}}, "+3": {"mean_from_its_crystal_eV": {"r²SCAN": -0.85, "r²SCAN+rVV10": -1.13, "PBEsol": -0.42}, "mean_from_the_free_atom_eV": {"r²SCAN": -8.77, "r²SCAN+rVV10": -9.43, "PBEsol": -9.35, "HSE06": -9.06, "DD-PBE0": -9.44}, "r²SCAN_lowest_sites": {"cell 1": {"from_its_crystal_eV": -0.74, "charge_correction_in_that_eV": 1.24, "film's_bonds_changed": {"broken": {"Y–O": 9, "Si–O": 1}, "made": {"Y–O": 5, "Si–O": 1}}, "neighbours_Å": "O 1.91, O 2.00, O 2.12, O 2.12, O 2.26", "guest's_Bader_charge_e": 2.06, "cell's_moment_μB": 2.0, "guest's_Hirshfeld_moment_μB": 1.32, "highest_filled_level": {"over_the_film's_valence_edge_eV": 2.43, "share_on_the_guest": 0.59}, "atoms_within_3.6_Å_of_the_guest_xyz": "O -0.67 -0.71 1.64; O 1.86 0.48 -0.57; O -0.18 2.11 0.14; O 0.90 -1.85 -0.52; O -0.27 0.57 -2.17; Si -1.68 2.70 -0.10; O 2.49 0.35 2.11; Y 2.98 -1.27 0.57; O -2.81 1.71 0.46; Si 0.49 -2.95 -1.67; Y 2.22 -0.45 -2.58; Y -1.60 -2.94 0.77; Y 2.08 2.64 -0.80; Si -1.06 1.84 -2.83; Y -2.67 0.51 2.31"}, "cell 2": {"from_its_crystal_eV": -0.96, "charge_correction_in_that_eV": 0.83, "film's_bonds_changed": {"broken": {"Y–O": 28, "Si–O": 1}, "made": {"Y–O": 21, "Si–O": 2}}, "neighbours_Å": "O 1.91, O 2.08, O 2.10, O 2.15, O 2.17", "guest's_Bader_charge_e": 2.18, "cell's_moment_μB": 2.0, "guest's_Hirshfeld_moment_μB": 1.22, "highest_filled_level": {"over_the_film's_valence_edge_eV": 2.09, "share_on_the_guest": 0.46}, "atoms_within_3.6_Å_of_the_guest_xyz": "O 0.15 1.88 -0.27; O 1.74 -0.30 -1.09; O -1.57 0.44 1.32; O 0.79 -1.19 1.61; O -0.95 -1.74 -0.89; O 0.43 1.79 2.34; Si 0.49 2.82 1.03; O -1.95 1.37 -2.11; Y -1.08 -0.60 -2.97; Si -1.21 0.92 2.85; Si 3.23 0.24 -0.55; O 3.14 0.35 1.04; Y -3.19 0.91 -0.32; Si -2.36 -2.50 -0.63; Si 0.94 -1.00 3.24"}}}, "+4": {"mean_from_its_crystal_eV": {"r²SCAN": -1.37, "r²SCAN+rVV10": -1.68, "PBEsol": -1.02}, "mean_from_the_free_atom_eV": {"r²SCAN": -9.29, "r²SCAN+rVV10": -9.99, "PBEsol": -9.95, "HSE06": -9.89, "DD-PBE0": -10.39}, "r²SCAN_lowest_sites": {"cell 1": {"from_its_crystal_eV": -1.09, "charge_correction_in_that_eV": 2.3, "film's_bonds_changed": {"broken": {"Y–O": 10, "Si–O": 1}, "made": {"Y–O": 5, "Si–O": 1}}, "neighbours_Å": "O 1.90, O 1.91, O 2.06, O 2.10, O 2.12", "guest's_Bader_charge_e": 2.52, "cell's_moment_μB": 1.0, "guest's_Hirshfeld_moment_μB": 0.72, "highest_filled_level": {"over_the_film's_valence_edge_eV": 1.61, "share_on_the_guest": 0.61}, "lowest_empty_level": {"over_the_film's_valence_edge_eV": 3.36, "share_on_the_guest": 0.54}, "atoms_within_3.6_Å_of_the_guest_xyz": "O -0.62 -0.67 1.66; O 1.83 0.33 -0.42; O -0.58 0.55 -1.90; O -0.14 2.08 0.19; O 0.87 -1.93 -0.21; O -2.69 1.50 0.50; Si -1.67 2.66 0.04; Si 0.52 -2.98 -1.44; O 2.49 0.19 2.25; Y 2.11 2.61 -0.60; Si -1.20 1.86 -2.68; Y 3.08 -1.44 0.76; Y 2.43 -0.57 -2.47; O 0.66 -2.06 -2.77; Y -1.55 -3.03 0.94"}, "cell 2": {"from_its_crystal_eV": -1.66, "charge_correction_in_that_eV": 1.53, "film's_bonds_changed": {"broken": {"Y–O": 26, "Si–O": 1}, "made": {"Y–O": 20, "Si–O": 2}}, "neighbours_Å": "O 1.91, O 2.02, O 2.08, O 2.11, O 2.11, O 2.41", "guest's_Bader_charge_e": 2.61, "cell's_moment_μB": 1.0, "guest's_Hirshfeld_moment_μB": 0.75, "highest_filled_level": {"over_the_film's_valence_edge_eV": 1.95, "share_on_the_guest": 0.64}, "lowest_empty_level": {"over_the_film's_valence_edge_eV": 3.38, "share_on_the_guest": 0.53}, "atoms_within_3.6_Å_of_the_guest_xyz": "O 0.07 1.81 -0.59; O 0.74 -1.19 1.45; O -1.72 0.37 1.10; O 1.67 -0.35 -1.24; O -1.04 -1.43 -1.16; O 0.36 1.50 1.85; Si 0.46 2.74 0.72; Si -1.26 0.87 2.63; O -1.94 1.23 -2.25; O 3.13 0.29 0.86; Si 3.17 0.21 -0.75; Si 0.93 -1.02 3.10; Si -2.39 -2.37 -0.89; Y -3.38 0.95 -0.54; Y -1.16 -0.64 -3.35"}}}, "+5": {"mean_from_its_crystal_eV": {"r²SCAN+rVV10": -1.23, "PBEsol": -0.76}, "mean_from_the_free_atom_eV": {"r²SCAN": -8.8, "r²SCAN+rVV10": -9.53, "PBEsol": -9.69, "HSE06": -9.6, "DD-PBE0": -10.16}, "r²SCAN_lowest_sites": {"cell 1": {"charge_correction_in_that_eV": 3.68, "film's_bonds_changed": {"broken": {"Y–O": 11, "Si–O": 1}, "made": {"Y–O": 6, "Si–O": 1}}, "neighbours_Å": "O 1.83, O 1.87, O 1.96, O 2.01, O 2.04", "guest's_Bader_charge_e": 2.96, "cell's_moment_μB": 0, "lowest_empty_level": {"over_the_film's_valence_edge_eV": 2.4, "share_on_the_guest": 0.59}, "atoms_within_3.6_Å_of_the_guest_xyz": "O 1.80 0.21 -0.27; O -0.51 -0.55 1.71; O 0.24 -1.91 -0.39; O -0.63 0.47 -1.85; O -0.10 2.03 0.21; O -2.64 1.43 0.55; Si -1.65 2.61 0.10; Si -1.22 1.81 -2.64; Y 2.13 2.64 -0.54; O 2.56 0.18 2.32; Si 0.34 -3.07 -1.60; Y 2.39 -0.65 -2.47"}, "cell 2": {"from_its_crystal_eV": -1.33, "charge_correction_in_that_eV": 2.68, "film's_bonds_changed": {"broken": {"Y–O": 25, "Si–O": 1}, "made": {"Y–O": 21, "Si–O": 2}}, "neighbours_Å": "O 1.90, O 1.95, O 2.01, O 2.02, O 2.04, O 2.26", "guest's_Bader_charge_e": 3.05, "cell's_moment_μB": 0, "lowest_empty_level": {"over_the_film's_valence_edge_eV": 2.14, "share_on_the_guest": 0.62}, "atoms_within_3.6_Å_of_the_guest_xyz": "O 0.09 1.77 -0.68; O 0.69 -1.15 1.41; O 1.51 -0.37 -1.27; O -1.16 -1.25 -1.10; O -1.75 0.36 0.97; O 0.28 1.46 1.70; Si 0.40 2.76 0.61; Si -1.36 0.89 2.54; O 2.92 0.33 0.77; Si 3.06 0.24 -0.82; O -2.03 1.30 -2.29; Si 0.87 -0.97 3.08; Si -2.50 -2.28 -0.91; O -0.35 0.01 3.55"}}}}, "doubts": ["Some of these results are doubtful; see the notes after them."], "notes_on_the_results": {"doubts": ["At charge +2 in cell 1, in r²SCAN, r²SCAN+rVV10, PBEsol, HSE06 and DD-PBE0, an electron lies in the film, away from the guest."]}, "run_times": ["the guest's starting places, by geometry alone, 2 runs: 8 to 10 s each on 4 vCPUs (AMD EPYC 9755).", "relaxations with a learned potential, and not DFT, 24 runs (111 atoms): 4 to 40 s each on one shared H100.", "relaxations at each charge, in r²SCAN at the searches' cutoff, in our DFT code, 2 runs (111 atoms): 273 to 275 s each on one H100.", "relaxations at each charge, in r²SCAN at the searches' cutoff, in our DFT code, 13 runs (111 atoms): 247 to 3,075 s each on 4 vCPUs (AMD EPYC, AMD EPYC 9755).", "relaxations of the film with the guest taken out, in r²SCAN at the searches' cutoff, in our DFT code, 12 runs (110 atoms): 133 to 1,524 s each on 4 vCPUs (AMD EPYC 9755).", "single points in r²SCAN, with the search for lower states, in our DFT code, 12 runs (110 atoms): 76 to 707 s each on 8 vCPUs (AMD EPYC 9755).", "single points in r²SCAN, then r²SCAN+rVV10, then PBEsol, with the search for lower states, in our DFT code, 14 runs (110 to 111 atoms): 135 to 1,709 s each on 8 vCPUs (AMD EPYC 9755, Intel Xeon).", "single points in HSE06, then DD-PBE0, with the search for lower states, in our DFT code, 2 runs (110 atoms): 15 to 20 s each on one H200.", "single points in HSE06, then DD-PBE0, with the search for lower states, in our DFT code, 12 runs (111 atoms): 21 to 65 s each on one H100.", "the free atom in r²SCAN, in our DFT code (1 atoms): 185 s on 8 vCPUs (Intel Xeon).", "the free atom in r²SCAN+rVV10, in our DFT code (1 atoms): 312 s on 8 vCPUs (Intel Xeon).", "the free atom in PBEsol, in our DFT code (1 atoms): 91 s on 8 vCPUs (AMD EPYC).", "the free atom in HSE06, in our DFT code (1 atoms): 146 s on 8 vCPUs (AMD EPYC).", "the free atom in DD-PBE0, in our DFT code (1 atoms): 240 s on 8 vCPUs (AMD EPYC 9755).", "the guest's own crystal, relaxed in r²SCAN, in our DFT code (1 atoms): 25 s on 8 vCPUs (Intel Xeon).", "the guest's own crystal, relaxed in r²SCAN+rVV10, in our DFT code (1 atoms): 25 s on 8 vCPUs (Intel Xeon).", "the guest's own crystal, relaxed in PBEsol, in our DFT code (1 atoms): 19 s on 8 vCPUs (AMD EPYC)."]}